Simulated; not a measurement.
{"formula": "UO2(O2)·4H2O", "space_group": "C2/c", "property": "orbital make-up of the electronic states", "method": {"name": "r²SCAN+rVV10, with Löwdin's projections of the states", "program": "our DFT code", "known_error": "In our tests on 61 crystals, our DFT code and VASP agreed within 0.05 eV on a centre and 1 point on a share nine times in ten, but another choice of orbitals often changes a share by 10 to 60% of itself, and typically moves a centre by 0.1 eV, or by 0.3 for an early metal's d and 0.7 for a metal's p."}, "notes": ["Our DFT code projects the states on free atoms' orbitals, made orthogonal by Löwdin's method, and our own script averages over energy, so counts and shares are approximate.", "A shell's centre is the mean energy of the middle 80% of its filled states, over all its element's atoms, and its marks are the means around their 10% and 90% points. Its count includes its share of the bonds, so a formally empty shell has one too.", "What a shell has below the lowest energy that is counted, as in the 2s bands of N, O and F, is left out, so its count can be short.", "Energies are from the valence-band top, and states are counted down to −12 eV. A shell may have gaps between its marks, so its centre is a mean and needn't be a level. Weight in a distant band can pull a mark far out, and the centre too.", "In reality the 5f states of U are much changed by spin–orbit coupling and by correlation, which are left out, so their figures are only a rough guide.", "The shares of the highest filled and the lowest empty state are means over any states that are degenerate with them. Those within 0.3 eV can differ, since a flatter band nearby can outweigh that state.", "The rest of the states lies in shells that aren't named, such as most elements' outer s, or in no orbital, as between the atoms. Most metals' empty p shells aren't projected on, so their neighbours' counts and shares take in part of that weight.", "The d shell of U is wide enough to take in part of the neighbours' states, so its weight in the filled states can be too high.", "The remaining notes are on the crystal's structure and ground state.", "Where empty 5f levels set the gap, that in r²SCAN+rVV10 can be far narrower than a hybrid functional's, and we haven't tested it against measurement.", "With spin–orbit coupling a gap in r²SCAN+rVV10 is usually too narrow, so it needn't be nearer the real one than the gap without."], "values": {"filled_shells": {"U 6d": {"electrons_per_atom": 1.6, "centre_eV": -3.28, "lower_mark_eV": -5.4, "upper_mark_eV": -1.5}, "U 5f": {"electrons_per_atom": 2.6, "centre_eV": -1.65, "lower_mark_eV": -3.9, "upper_mark_eV": -0.5}, "O 2p": {"electrons_per_atom": 4.7, "centre_eV": -3.29, "lower_mark_eV": -7.2, "upper_mark_eV": -0.9}, "H 1s": {"electrons_per_atom": 0.4, "centre_eV": -6.93, "lower_mark_eV": -7.6, "upper_mark_eV": -4.3}}, "shares_within_0.3_eV_of_the_valence_band_top_percent": {"O 2p": 90, "U 5f": 7, "U 6d": 1, "H 1s": 1, "the rest": 1}, "shares_within_0.3_eV_of_the_conduction_band_bottom_percent": {"U 5f": 96, "O 2p": 3, "the rest": 1}, "shares_of_the_highest_filled_state_percent": {"O 2p": 94, "U 6d": 4, "H 1s": 1, "the rest": 1}, "shares_of_the_lowest_empty_state_percent": {"U 5f": 100}}, "structure": {"cell": {"a": 13.683, "b": 6.575, "c": 8.521, "beta": 123.87}, "sites": [["U", "4a", 0, 0, 0], ["O", "8f", 0.0167, 0.2564, 0.086], ["O", "8f", 0.0634, 0.1186, 0.8063], ["O", "8f", 0.1589, 0.4884, 0.955], ["O", "8f", 0.2084, 0.0621, 0.674], ["H", "8f", 0.0971, 0.4161, 0.4305], ["H", "8f", 0.1187, 0.3596, 0.8945], ["H", "8f", 0.2406, 0.4548, 0.3739], ["H", "8f", 0.2408, 0.4566, 0.1871]], "relaxed_in": "r²SCAN+rVV10", "starting_structure": "a calculated one from the Materials Project"}, "ground_state": {"method": "r²SCAN+rVV10", "program": "our DFT code", "energy_above_hull_meV_per_atom": 18, "magnetic_order": "none"}, "run_times": {"this_property": ["Our DFT code, r²SCAN+rVV10 single point with density of states (34 atoms, 5×5×5 k-mesh, 11×11×11 k-mesh for the density of states): 63 s on 16 vCPUs (AMD EPYC)."]}}